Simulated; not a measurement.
{"formula": "SrAuO2", "space_group": "C2/m", "property": "band gap under pressure", "method": {"name": "r²SCAN, from cells of slightly less and more volume with the shape and atoms relaxed, at 0 K", "program": "dft", "known_error": "In our tests of r²SCAN on nine mostly stiff crystals without moments, the gap's dE/d ln V was on average 1.0 eV from the measured one and its dE/dP 7 meV per GPa, though a soft crystal's error per GPa can be many times that."}, "notes": ["The slopes leave out spin–orbit coupling, which can change them.", "The remaining notes are on the crystal's structure and ground state.", "In our tests on compounds of Rh, Ir, Pd, Pt or Au with oxygen or a halogen, the gap in r²SCAN was typically 30 to 50% narrower than HSE06's, which may itself be too wide."], "caution": "Some of these results are doubtful; see the notes after them.", "structure": {"cell": {"a": 7.088, "b": 9.851, "c": 3.624, "beta": 89.94}, "sites": [["Sr", "4e", 0.25, 0.25, 0], ["Au", "2c", 0, 0, 0.5], ["Au", "2d", 0, 0.5, 0.5], ["O", "4h", 0, 0.2058, 0.5], ["O", "4i", 0.2508, 0, 0.7725]], "relaxed_in": "r²SCAN", "starting_structure": "a calculated one from the Materials Project"}, "values": {"gap_slope_with_pressure_meV_per_GPa": 0.8, "gap_slope_with_log_volume_eV": -0.07, "least_direct_gap_slope_with_log_volume_eV": -1.54, "hydrostatic_bulk_modulus_GPa": 91.5}, "ground_state": {"method": "r²SCAN", "program": "dft", "energy_above_hull_meV_per_atom": 49, "band_gap_eV": 1.83, "band_gap_with_spin_orbit_eV": 1.8, "magnetic_order": "none"}, "notes_on_the_results": {"notes": ["With 2% less and more volume (steps of 0.02 in ln V), and the shape and atoms relaxed, the pressure changes by +1.92 and −1.74 GPa, which is a bulk modulus of 91.5 GPa. Each 1% of volume changes a by 0.23%, b by 0.32% and c by 0.45%, and the angles too.", "The r²SCAN gap changes by +1 meV when squeezed and by −2 meV when stretched, so dE/d ln V is −0.07 eV and dE/dP is 0.8 meV per GPa.", "The least direct gap changes by +31 meV when squeezed and by −31 meV when stretched, so its dE/d ln V is −1.54 eV and its dE/dP is 16.8 meV per GPa.", "A slope of under 1 eV in the volume is within the method's error, so even its sign is unsure."]}, "run_times": {"this_property": ["r²SCAN relaxation in a fixed cell, 7 runs (8 atoms, 288 k-points): from 8 s (2 steps) to 12 s (3 steps) on 16 vCPUs (AMD EPYC), summing to 68 s.", "r²SCAN single point with band energies, 3 runs (8 atoms, 80 k-points, bands at 46 k-points): 5 to 9 s each on 4 vCPUs (AMD EPYC), summing to 22 s.", "Together these used 20 vCPU-minutes."]}}